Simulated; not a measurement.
{"formula": "FeNi6Rh", "space_group": "P-6m2", "property": "orbital make-up of the electronic states", "method": {"name": "r²SCAN, with Löwdin's projections of the states", "program": "our DFT code", "known_error": "In our tests on 61 crystals, our DFT code and VASP agreed within 0.05 eV on a centre and 1 point on a share nine times in ten, but another choice of orbitals often changes a share by 10 to 60% of itself, and typically moves a centre by 0.1 eV, or by 0.3 for an early metal's d and 0.7 for a metal's p."}, "notes": ["Our DFT code projects the states on free atoms' orbitals, made orthogonal by Löwdin's method, and our own script averages over energy, so counts and shares are approximate.", "A shell's centre is the mean energy of the middle 80% of its filled states, over all its element's atoms, and its marks are the means around their 10% and 90% points. Its count includes its share of the bonds, so a formally empty shell has one too.", "Energies are from the Fermi level, and states are counted down to −12 eV. A shell may have gaps between its marks, so its centre is a mean and needn't be a level. Weight in a distant band can pull a mark far out, and the centre too.", "Densities of states are of both spins, and are converged to about 5%, except beside narrow peaks and in dips. Those at the Fermi level are averaged over about 0.1 eV, so beside a steep edge they take in its tail.", "The rest of the states lies in shells that aren't named, such as most elements' outer s, or in no orbital, as between the atoms. Most metals' empty p shells aren't projected on, so their neighbours' counts and shares take in part of that weight.", "The remaining notes are on the crystal's structure and ground state.", "r²SCAN puts the magnetic metals Cr, Fe and Co too low in energy beside many of their compounds, so one that has been made can seem unstable, most of all where that element is among its competing phases.", "r²SCAN can give a metal moments that are too large, or that the real one lacks, and can choose the wrong order."], "caution": "The crystal's structure or ground state is in some doubt; see the notes after the results.", "structure": {"cell": {"a": 5.033, "c": 4.089}, "sites": [["Fe", "1a", 0, 0, 0], ["Ni", "3j", 0.5012, 0.4988, 0], ["Ni", "3k", 0.8302, 0.1698, 0.5], ["Rh", "1d", "1/3", "2/3", 0.5]], "relaxed_in": "r²SCAN", "starting_structure": "a calculated one from the Alexandria database"}, "values": {"filled_shells": {"Fe 3d": {"electrons_per_atom": 6.6, "centre_eV": -3.78, "lower_mark_eV": -5.5, "upper_mark_eV": -1.4}, "Ni 3d": {"electrons_per_atom": 8.8, "centre_eV": -2.46, "lower_mark_eV": -4.5, "upper_mark_eV": -0.9}, "Rh 4d": {"electrons_per_atom": 8.3, "centre_eV": -3.48, "lower_mark_eV": -5.6, "upper_mark_eV": -0.9}}, "states_at_the_fermi_level_per_eV_per_atom": 0.93, "mean_states_per_eV_per_atom_in_ranges_from_the_fermi_level": {"−1.5 to 0 eV": 1.33, "−0.3 to 0 eV": 0.8, "0 to 0.3 eV": 1.18, "0 to 1.5 eV": 0.9}, "shares_at_the_fermi_level_percent": {"Ni 3d": 76, "Rh 4d": 11, "Fe 3d": 3, "the rest": 10}, "states_at_the_fermi_level_per_eV_per_atom_of_its_element": {"Fe 3d": 0.24, "Ni 3d": 0.95, "Rh 4d": 0.83}}, "ground_state": {"method": "r²SCAN", "program": "our DFT code", "energy_above_hull_meV_per_atom": 31, "magnetic_order": "ferromagnetic"}, "notes_on_the_results": {"notes": ["Within 1.5 eV of the Fermi level the density of states, per eV and atom and averaged over about 0.1 eV, is highest (2.64) at the lower end of that range. Within 1.5 eV of the Fermi level it is lowest (0.37) at the upper end of that range.", "The remaining notes are on the crystal's structure and ground state.", "The ground state leaves out spin–orbit coupling, which is strong on Rh, and can change or remove the moments, and with them the order and any gap."]}, "run_times": {"this_property": ["Our DFT code, r²SCAN single point with density of states (8 atoms, 576 k-points, 3,600-point k-mesh for the density of states, spin-polarised): 72 s on 16 vCPUs (Intel Xeon)."]}}